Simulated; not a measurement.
{"formula": "Na3MoO4F", "space_group": "Pnma", "property": "Bader charges", "method": {"name": "r²SCAN, with Bader's analysis of the density", "program": "our DFT code", "known_error": "In our tests on over 100 crystals, our DFT code's and VASP's mean charges of an element differed by 0.01 e in the median, and by about 0.3 e at most, in perchlorates, where our DFT code's match a calculation with all the electrons."}, "notes": ["A Bader charge is not an oxidation state: in a salt it's usually smaller, and in an alloy it also counts how the atoms share the space.", "Our own script averages the atoms' charges, and gives any maximum of the density on a bond between two like atoms of a non-metal or metalloid to those atoms.", "The remaining notes are on the crystal's structure and ground state.", "In a wide-gap oxide of Ti, V, Nb, Ta, Mo or W, the gap in r²SCAN is typically 0 to 15% below the measured edge of absorption, by our tests."], "structure": {"cell": {"a": 5.544, "b": 7.48, "c": 12.807}, "sites": [["Na", "4c", 0.2259, 0.25, 0.1074], ["Na", "8d", 0.2251, 0.54, 0.8204], ["Mo", "4c", 0.2087, 0.25, 0.5844], ["O", "4c", 0.3228, 0.25, 0.4558], ["O", "4c", 0.3883, 0.25, 0.9201], ["O", "8d", 0.189, 0.5573, 0.1508], ["F", "4c", 0.0044, 0.25, 0.268]], "relaxed_in": "r²SCAN", "starting_structure": "a calculated one from the Materials Project"}, "values": {"mean_charges_e": {"Na": 0.9, "Mo": 2.69, "O": -1.12, "F": -0.89}, "mean_basin_volumes_Å3": {"Na": 8.5, "Mo": 11.6, "O": 20.2, "F": 14.9}}, "ground_state": {"method": "r²SCAN", "program": "our DFT code", "energy_above_hull_meV_per_atom": 15, "magnetic_order": "none"}, "run_times": {"this_property": ["Our DFT code, r²SCAN single point with Bader charges (36 atoms, 105 k-points): 16 s on 16 vCPUs (AMD EPYC)."]}}